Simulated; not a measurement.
{"formula": "FeCo3Al4", "space_group": "P4/mmm", "property": "altermagnetism and spin splitting", "method": {"name": "r²SCAN", "program": "dft", "known_error": "Its classing of a given order agreed with a second analysis for all 137 antiferromagnets in our tests, so it is as sure as the calculated order and structure."}, "notes": ["The remaining notes are on the crystal's structure and ground state.", "r²SCAN puts the magnetic metals Cr, Fe and Co too low in energy beside many of their compounds, so one that has been made can seem unstable, most of all where that element is among its competing phases.", "r²SCAN can give a metal moments that are too large, or that the real one lacks, and can choose the wrong order."], "values": {"is_altermagnet": false, "largest_spin_moment_within_a_sphere_μB": 2.07}, "structure": {"cell": {"a": 2.796, "c": 11.934}, "sites": [["Fe", "1a", 0, 0, 0], ["Co", "1b", 0, 0, 0.5], ["Co", "2g", 0, 0, 0.2575], ["Al", "2h", 0.5, 0.5, 0.1355], ["Al", "2h", 0.5, 0.5, 0.3783]], "relaxed_in": "r²SCAN", "starting_structure": "a calculated one from the Alexandria database"}, "ground_state": {"method": "r²SCAN", "program": "dft", "energy_above_hull_meV_per_atom": 9, "magnetic_order": "antiferromagnetic"}, "notes_on_the_results": {"notes": ["In the calculated order, spins are opposed in all of the Co1–Co1 pairs at 2.80 Å and in all of the Co2–Co2 pairs at 2.80 Å. An element's sites are numbered as they come in the structure. The real crystal's pattern can be another.", "It isn't an altermagnet, since a translation takes one spin's atoms to the other's, which makes the two spins' bands the same at every k-point. None of the orders that were searched is one."]}}